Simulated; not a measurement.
{"formula": "CsSCN", "space_group": "Pnma", "property": "relaxed structure and ground state", "method": {"name": "BLYP", "program": "dft", "in_general": "The crystal is relaxed with density functional theory in a plane-wave PAW code, using BLYP, a GGA functional, with spin. DFT starts from a learned potential's guess (PET-MAD or PET-OMat) where that lies near the starting structure, and from the starting structure too where the guess goes far. A few collinear magnetic orders are tried wherever a moment survives, and the relaxation keeps the starting symmetry unless such an order lowers it. All this is at 0 K, for perfectly ordered crystals, without zero-point energy, spin–orbit coupling, a Hubbard U or long-range dispersion forces."}, "structure": {"cell": {"a": 8.547, "b": 7.484, "c": 8.916}, "sites": [["Cs", "4c", 0.2592, 0.25, 0.0606], ["C", "4c", 0.2899, 0.25, 0.499], ["N", "4c", 0.3858, 0.25, 0.4031], ["S", "4c", 0.1549, 0.25, 0.6321]], "relaxed_in": "BLYP", "starting_structure": "a calculated one from the Materials Project", "before_relaxation": {"space_group": "Pnma", "cell": {"a": 8.129, "b": 6.44, "c": 8.51}, "sites": [["Cs", "4c", 0.1805, 0.25, 0.1048], ["C", "4c", 0.1735, 0.25, 0.5589], ["N", "4c", 0.285, 0.25, 0.4678], ["S", "4c", 0.0241, 0.25, 0.6874]]}}, "values": {"volume_Å3_per_atom": 35.65, "density_g_per_cm3": 2.22, "formation_energy_eV_per_atom": -0.516, "band_gap_eV": 3.84, "least_direct_gap_eV": 3.84, "magnetic_order": "none"}, "notes_on_the_results": {"notes": ["Relaxed CsSCN: space group Pnma, 16 atoms in the primitive cell, 35.65 Å³ per atom, 2.22 g/cm³", "Neighbours: Cs has 2 N at 3.21 and 3.24 Å (104° apart), 4 S (1 at 3.79, 2 at 3.87 and 1 at 3.92 Å) and 3 C (2 at 3.81 and 1 at 3.92 Å) [1 more C at 4.05 Å]. C has 1 N at 1.18 Å, 1 S at 1.66 Å (N–C–S 180°) and 3 Cs (2 at 3.81 and 1 at 3.92 Å). N has 1 C at 1.18 Å and 2 Cs at 3.21 and 3.24 Å. S has 1 C at 1.66 Å and 4 Cs (1 at 3.79, 2 at 3.87 and 1 at 3.92 Å).", "DFT ends in this structure from a learned potential's guess, which lay near the starting structure.", "Formation energy: −0.516 eV per atom, from bcc Cs (space group Im-3m), graphite (space group P6_3/mmc), N₂ molecules and orthorhombic S₈ (space group Fddd).", "Magnetism: no moments survive from a start with parallel spins.", "Band gap (BLYP): 3.84 eV, direct, at Γ."]}, "run_times": {"this_calculation": ["BLYP single point (16 atoms, 24 k-points, spin-polarised): 12 s on 4 vCPUs (Intel Xeon).", "BLYP relaxation, 2 runs (16 atoms): 12 s (3×3×3 k-mesh, 3 steps) and 27 s (24 k-points, 12 steps) on 4 vCPUs (Intel Xeon).", "BLYP relaxation (16 atoms, 72 k-points, 2 steps): 5 s on 16 vCPUs (AMD EPYC).", "BLYP single point with band energies (16 atoms, 3×3×3 k-mesh, bands at 42 k-points): 5 s on 16 vCPUs (AMD EPYC).", "BLYP single point with band energies (16 atoms, 3×3×3 k-mesh, bands at 4 k-points): 7 s on 4 vCPUs (Intel Xeon).", "Together these used 6.5 vCPU-minutes."]}}